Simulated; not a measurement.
{"formula": "Sr2Pt6GeSi", "space_group": "C2/m", "property": "optical response and colour of a metal", "method": {"name": "r²SCAN", "program": "dft", "known_error": "In our tests on 21 metals, its reflectance near 633 nm missed the measured one by 4 percentage points in the median, but by 19 to 28 in copper, TiN and AuAl₂, and in an earlier test by 38 in VN."}, "notes": ["The spectrum is that of independent particles, without local fields or spin–orbit coupling. The free electrons' damping isn't calculated, but taken as 0.1 eV. The transitions between bands are smeared by 0.1 eV, and their lifetimes, which would smooth peaks and dips, are left out.", "A reflectance is a flat surface's at normal incidence, and the colour is that of its mirror reflection in daylight. They and ε are means over polarisations. The film is free-standing and has that mean ε, and the sunlight is AM1.5G. The sphere is far smaller than the wavelength, and a value for a range is a mean over photon energy. The dip is the lowest clear local minimum from 390 to 750 nm, and its place is only rough.", "The lowest plasmon is taken as the first energy at which ε₁ rises through zero with an ε₂ under 2, or under 5 if that zero is sharp. The strongest peak of energy loss can lie far higher. Over 8 eV ε₁ often grazes zero, so the plasmon can be many eV wide, and another zero could have counted. Its energy hasn't been tested against measurement."], "values": {"unscreened_plasma_energy_of_free_electrons_eV": 3.57, "least_unscreened_plasma_energy_over_polarisations_eV": 3.19, "polarisation_of_plasmon_and_onset": "in the direction in which the crystal conducts best", "lowest_plasmon_eV": 12.13, "interband_onset_eV": null, "reflectance_percent": {"450 nm": 51, "550 nm": 52, "633 nm": 55, "650 nm": 55}, "permittivity_at_633_nm": {"ε1": -0.33, "ε2": 21}, "dip_in_reflectance": {"wavelength_nm": 440, "reflectance_percent": 51}, "interband_ε2": {"0.5 eV": 44, "0.75 eV": 42, "1 eV": 31, "1.25 eV": 22, "1.5 eV": 20, "2 eV": 20, "3 eV": 14, "5 eV": 4.6}, "plasmonic_quality_−ε1/ε2_at_633_nm": 0.02, "colour_CIELAB": {"L*": 78, "a*": 1, "b*": 1, "C*": 2}, "sunlight_absorbed_by_an_opaque_piece_percent": 44, "daylight_through_a_10_nm_film_percent": 25, "width_of_hyperbolic_range_eV": 0.0, "absorption_of_a_small_sphere_in_water_um2_per_um3": {"400 to 700 nm": 16, "700 to 1350 nm": 5.9}, "mean_interband_ε2_from_800_to_2500_nm": 31}, "structure": {"cell": {"a": 12.022, "b": 5.602, "c": 8.044, "beta": 130.76}, "sites": [["Sr", "4i", 0.2541, 0, 0.8067], ["Pt", "4i", 0.2516, 0, 0.3649], ["Pt", "8j", 0.0262, 0.2491, 0.2835], ["Ge", "2a", 0, 0, 0], ["Si", "2d", 0, 0.5, 0.5]], "relaxed_in": "r²SCAN", "starting_structure": "a calculated one from the Alexandria database"}, "ground_state": {"method": "r²SCAN", "program": "dft", "energy_above_hull_meV_per_atom": 64, "magnetic_order": "none"}, "notes_on_the_results": {"notes": ["The free electrons' plasma energy is 3.57 eV (3.8 along b, 3.7 nearly perpendicular to the bc plane and 3.2 at 4° from c). The plasmon is given for light polarised in the direction in which the crystal conducts best. That polarisation's ε₁ first rises through zero at 0.95 eV, but with an ε₂ of 27 that is too damped to count as a plasmon. The lowest zero that is sharp, or has little loss, is the plasmon at 12.13 eV.", "For light polarised in the direction in which the crystal conducts best, the ε₂ of the transitions between bands is already over 1 at 0.3 eV, the lowest energy that is looked at, so no onset is given. A clear window, in which it stays under 1 just above the plasmon, is looked for only where the plasmon lies under 5 eV.", "At 633 nm, by axis, ε is −1.4 + 21i at 10° from a, −0.61 + 21i nearly perpendicular to the ab plane and 1.0 + 20i along b. Depending on the polarisation, the reflectance runs from 53 to 56%, a contrast of 3 points.", "The absorption of a small sphere of it in water has no strong, clear peak between 0.5 and 5 eV, but rises to 77 μm² per μm³ by 5 eV. The sphere's plasmon needs ε₁ near −3.5 and a small ε₂.", "From 0.42 eV to 1.40 eV, ε₁ is negative for one polarisation and positive for another, and that is the widest of several such stretches. But to count as hyperbolic it has to be larger in size than ε₂ in both, and no such range is 0.05 eV wide. Within that stretch it comes nearest at 0.58 eV, where ε is −16 + 40i along b and 16 + 53i at 3° from c."]}, "run_times": {"this_property": ["r²SCAN single point with independent-particle optics (10 atoms, 320 k-points, 160-point k-mesh for the optics, 173 bands, k·p interpolation between the k-points): 56 s on 16 vCPUs (AMD EPYC)."]}}